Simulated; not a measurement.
{"formula": "EuAgTiO4", "space_group": "Pbcm", "property": "optical response and colour of a metal", "method": {"name": "r²SCAN", "program": "dft", "known_error": "In our tests on 21 metals, its reflectance near 633 nm missed the measured one by 4 percentage points in the median, but by 19 to 28 in copper, TiN and AuAl₂, and in an earlier test by 38 in VN."}, "notes": ["The spectrum is that of independent particles, without local fields or spin–orbit coupling. The free electrons' damping isn't calculated, but taken as 0.1 eV. The transitions between bands are smeared by 0.1 eV, and their lifetimes, which would smooth peaks and dips, are left out.", "A reflectance is a flat surface's at normal incidence, and the colour is that of its mirror reflection in daylight. They and ε are means over polarisations. The film is free-standing and has that mean ε, and the sunlight is AM1.5G. The sphere is far smaller than the wavelength, and a value for a range is a mean over photon energy.", "These are the figures of the magnetic order that is given, and can change much with that order. The plasma energy and colour can be far off if the moments are false. r²SCAN misplaces the f levels of Eu, so the transitions from or to them are unreliable.", "The remaining notes are on the crystal's structure and ground state.", "r²SCAN can make the volume of a compound of divalent Eu 5% too small. It also binds trivalent Eu too weakly, by about 0.6 eV for each Eu atom beyond its usual error, in our test against measurement.", "r²SCAN can choose the wrong magnetic order in a metal."], "caution": "Some of these results are doubtful; see the notes after them.", "values": {"unscreened_plasma_energy_of_free_electrons_eV": null, "polarisation_of_plasmon_and_onset": "none, as they are those of the mean ε", "lowest_plasmon_eV": null, "interband_onset_eV": null, "reflectance_percent": {"450 nm": 19, "550 nm": 17, "633 nm": 17, "650 nm": 17}, "permittivity_at_633_nm": {"ε1": 5.7, "ε2": 0.87}, "interband_ε2": {"0.5 eV": 2.2, "0.75 eV": 2.6, "1 eV": 1.1, "1.25 eV": 1.1, "1.5 eV": 0.96, "2 eV": 0.89, "3 eV": 1.0, "5 eV": 4.9}, "colour_CIELAB": {"L*": 48, "a*": 1, "b*": -3, "C*": 3}, "sunlight_absorbed_by_an_opaque_piece_percent": 83, "daylight_through_a_10_nm_film_percent": 86, "width_of_hyperbolic_range_eV": 0.0, "absorption_of_a_small_sphere_in_water_um2_per_um3": {"400 to 700 nm": 2.4, "700 to 1350 nm": 1.7}, "mean_interband_ε2_from_800_to_2500_nm": 1.6}, "structure": {"cell": {"a": 12.95, "b": 5.312, "c": 5.226}, "sites": [["Ag", "4d", 0.0774, -0.0051, 0.25], ["Eu", "4d", 0.3944, -0.0197, 0.25], ["Ti", "4d", 0.2361, 0.4917, 0.25], ["O", "4c", 0.2837, 0.25, 0], ["O", "4c", 0.7372, 0.25, 0], ["O", "4d", 0.1, 0.4618, 0.25], ["O", "4d", 0.4323, 0.5499, 0.25]], "relaxed_in": "r²SCAN", "starting_structure": "a measured one from the Crystallography Open Database"}, "ground_state": {"method": "r²SCAN", "program": "dft", "energy_above_hull_meV_per_atom": 92, "magnetic_order": "ferromagnetic", "kind_of_order_is_decided_in_this_method": false}, "notes_on_the_results": {"notes": ["In this method it is a semimetal, whose few free carriers depend on how the Fermi level is smeared. Their plasma energy comes out about 0.1 eV (0.0 along a, 0.1 along b and 0.2 along c), which is too rough to count as a value, and the plasmon gets none either.", "Up to 8 eV, the mean ε₂ of the transitions between bands has local peaks of 2.8 at 0.6 eV and 5.8 at 6.6 eV. It is already over 1 at 0.3 eV, the lowest energy that is looked at, so no onset is given. But it falls under 1 higher up. Counting only energies below 5 eV, it stays there longest from 1.31 eV, and that stretch ends at 2.92 eV.", "At 633 nm, depending on the polarisation, it reflects 19% along a, 16% along b and 16% along c, a contrast of 2 points by the unrounded values.", "Between 0.5 and 5 eV, a small sphere of it in water absorbs with its most prominent peak at 0.84 eV, where its cross-section for each volume is 2.8 μm² per μm³ and ε is 3.4 + 2.5i for the polarisation that absorbs most. By 5 eV that cross-section has risen further, to 23. The sphere's plasmon needs ε₁ near −3.5 and a small ε₂.", "The remaining notes are on the crystal's structure and ground state.", "Started from a learned potential's guess instead, DFT relaxes the crystal into another form, with space group Pbcm and 13.61 Å³ per atom, which is 7 meV per atom lower, and which the energy above the hull doesn't count.", "Its Eu has a moment of about 6 μB, which marks it as trivalent, or nearly so. The real trivalent ion has no moment in its ground state, since its orbital moment, which is left out here, cancels its spin. r²SCAN also puts its one empty majority-spin 4f level at or just above the Fermi level, which closes any real gap or makes it far too narrow.", "The magnetic order is undecided, since the lowest states are too close to rank with confidence.", "r²SCAN puts europium's filled 4f states too high, which often closes a gap, and then makes its magnetic order unreliable. In that functional the crystal's electrons nearly fill whole bands, so the real one may well be a semiconductor."]}, "run_times": {"this_property": ["r²SCAN single point with independent-particle optics (28 atoms, 240 k-points, 60-point k-mesh for the optics, 337 bands, k·p interpolation between the k-points, spin-polarised): 3.2 min on 16 vCPUs (AMD EPYC)."]}}